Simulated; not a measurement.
{"formula": "Na2HgF6", "space_group": "Pnnm", "property": "refractive index and optical absorption", "method": {"name": "r²SCAN by independent particles, moved to HSE06's gap, without excitons, local fields, phonons or spin–orbit coupling", "program": "dft", "known_error": "We have no test on magnets, and in our tests on 54 other crystals with direct gaps over 1.2 eV, it missed the refractive index measured below the gap by 3% on average."}, "notes": ["In a magnet one shift for all transitions is crude, and those within an ion's own shell, which colour many such crystals, are missing. If p, d or f levels of Hg form a band edge, spin–orbit coupling mixes them, which can brighten a weak or forbidden transition, though not one that parity forbids.", "The onsets share the error of HSE06's gap. We have no test on such magnets, and in our tests on 44 magnetic insulators of 3d metals HSE06 missed the measured gap by 0.7 eV on average.", "Coordinates of k are in the reciprocal axes of the conventional cell.", "The remaining notes are on the crystal's structure and ground state.", "The gap of a halide in r²SCAN is typically 25 to 35% too narrow, by our tests.", "r²SCAN can choose the wrong magnetic order, or give one to a crystal that really has none."], "structure": {"cell": {"a": 5.166, "b": 5.854, "c": 9.423}, "sites": [["Na", "4e", 0, 0, 0.1886], ["Hg", "2c", 0, 0.5, 0], ["F", "4g", 0.2005, 0.1925, 0], ["F", "8h", 0.2161, 0.6568, 0.1585]], "relaxed_in": "r²SCAN", "starting_structure": "a calculated one from the Alexandria database"}, "values": {"refractive_index_at_long_wavelengths": 1.71, "electronic_permittivity": 2.91, "refractive_index_at_589_nm": 1.82, "refractive_index_at_589_nm_by_polarisation": {"along a": 1.73, "along b": 1.9, "along c": 1.84}, "birefringence_at_long_wavelengths": 0.133, "birefringence_at_589_nm": 0.173, "abbe_number": 7.1, "onset_of_direct_absorption_at_1_per_μm_eV": 3.3, "onset_above_band_gap_eV": 0.7, "onset_of_direct_absorption_at_10_per_μm_eV": 3.4, "direct_absorption_at_589_nm_per_μm": 0, "efficiency_of_an_ideal_solar_cell_0.5_μm_thick_by_direct_absorption_percent": 1.7}, "ground_state": {"method": "r²SCAN", "program": "dft", "energy_above_hull_meV_per_atom": 20, "magnetic_order": "ferromagnetic"}, "notes_on_the_results": {"notes": ["Every transition is moved up by 1.27 eV, which makes the least direct gap 3.28 eV, as in HSE06. The band gap in HSE06 is 2.60 eV, and without a phonon or the flip of a spin nothing is absorbed between the two.", "The transition across r²SCAN's least direct gap, at the zone-boundary point k = (0, 0.5, 0.5), is forbidden or nearly so: its Kane energy 2|p|²/m is under 0.01 eV. The first transition at that point whose mean Kane energy is 1 eV or more lies 1.50 eV higher.", "The polarisations' onsets lie close together: their spread, from where one reaches 1 per μm to where all do, is 0.07 eV.", "Up to 10 eV, the mean ε₂, smoothed by 0.1 eV, has peaks of 6.4 at 3.8 eV, 7.4 at 4.9 eV and 1.1 at 9.6 eV.", "Sunlight (AM1.5G) offers 5.0 mA/cm² above the band gap of 2.60 eV, of which a film 500 nm thick on a mirror, with no reflection at its front, absorbs 0.8 by direct transitions. With only the radiative loss of a perfect absorber with that gap, a film's efficiency would be 1.7%."]}, "run_times": {"this_property": ["HSE06 single point with band energies (18 atoms, 24 k-points, bands at 5 k-points, spin-polarised): 34 s on 16 vCPUs (Intel Xeon).", "r²SCAN single point with independent-particle optics (18 atoms, 144 k-points, 72-point k-mesh for the optics, 141 bands, k·p interpolation between the k-points, spin-polarised): 63 s on 16 vCPUs (Intel Xeon).", "r²SCAN single point with independent-particle optics (18 atoms, 144 k-points, 1 k-point for the optics, 27 empty bands, spin-polarised): 30 s on 16 vCPUs (Intel Xeon).", "Together these used 34 vCPU-minutes."]}}